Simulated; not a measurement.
{"formula": "Sb6O13", "space_group": "P2_1/m", "property": "effective masses", "method": {"name": "r²SCAN without spin–orbit coupling or phonons, as the bare bands' conductivity masses, averaged over each edge's carriers at 300 K", "program": "The DFT code and BoltzTraP2 26.3.1", "known_error": "We have no test on bands as narrow as its holes', whose masses depend strongly on the functional, and whose real carriers often hop as small polarons, while in our tests the electrons' masses of 12 semiconductors were 8% off HSE06's."}, "notes": ["A carrier's mass is the harmonic mean over directions.", "The distance to the next band is the least at one k-point, among the states within 0.1 eV of the edge.", "Values are capped at 50 mₑ. A heavier mass is only rough, and the interpolation's noise can make it far too light.", "Coordinates of k are in the reciprocal axes of the conventional cell.", "The remaining notes are on the crystal's structure and ground state.", "The gap in r²SCAN is typically 20 to 30% too narrow, by our tests."], "structure": {"cell": {"a": 7.317, "b": 7.338, "c": 10.212, "beta": 91.02}, "sites": [["Sb", "2a", 0, 0, 0], ["Sb", "2b", 0.5, 0, 0], ["Sb", "2c", 0, 0, 0.5], ["Sb", "2e", 0.2362, 0.25, 0.2757], ["Sb", "2e", 0.247, 0.25, 0.7475], ["Sb", "2e", 0.7386, 0.25, 0.7467], ["O", "2e", 0.0224, 0.25, 0.4199], ["O", "2e", 0.0519, 0.25, 0.1334], ["O", "2e", 0.4931, 0.25, 0.6842], ["O", "2e", 0.5047, 0.25, 0.0685], ["O", "2e", 0.9909, 0.25, 0.8336], ["O", "4f", 0.1853, 0.0534, 0.6287], ["O", "4f", 0.1917, 0.5486, 0.3689], ["O", "4f", 0.2862, 0.0586, 0.8848], ["O", "4f", 0.3017, 0.55, 0.1265]], "relaxed_in": "r²SCAN", "starting_structure": "a calculated one from the Materials Project"}, "values": {"electron_mass_mₑ": 0.58, "electron_masses_by_direction_mₑ": {"at 12° from [101]": 0.52, "along b": 0.57, "at 7° from [10−1]": 0.68}, "electron_density_of_states_mass_mₑ": 0.58, "effective_density_of_conduction_states_at_300_K_per_cm3": 1.1e+19, "conduction_bottom_at": "Γ", "distance_to_the_next_conduction_band_eV": 0.97, "hole_mass_mₑ": 5.4, "hole_masses_by_direction_mₑ": {"along b": 2.4, "along a": 7.4, "along c": "over 50"}, "hole_density_of_states_mass_mₑ": 5.7, "effective_density_of_valence_states_at_300_K_per_cm3": 3.4e+20, "valence_top_at": "zone-boundary point k = (0.5, 0, −0.5)", "distance_to_the_next_valence_band_eV": 0.2}, "ground_state": {"method": "r²SCAN", "program": "dft", "energy_above_hull_meV_per_atom": 56, "magnetic_order": "none"}, "notes_on_the_results": {"notes": ["Holes, whose edge lies at the zone-boundary point k = (0.5, 0, −0.5): 2.39 mₑ along b, 7.44 along a and 330 along c, with a harmonic mean of 5.40. Their density-of-states mass, with all bands and valleys, is 5.72 mₑ. At the edge's own wavevector, the next band lies 0.41 eV lower. Among the states within 0.1 eV of the edge, that vertical distance falls to about 0.20 eV."]}, "run_times": {"this_property": ["r²SCAN single point with band energies, 6 runs (38 atoms, 24 k-points): from 14 s (bands at 1 k-point) to 2.7 min (bands at 247 k-points) on 16 vCPUs (Intel Xeon), summing to 9.4 min.", "BoltzTraP2, band interpolation and Boltzmann transport (38 atoms, 3 bands, 473 irreducible k-points): 4 s on 4 vCPUs (AMD EPYC).", "Together these used 2.5 vCPU-hours."]}}